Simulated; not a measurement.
{"formula": "TiTaSn", "space_group": "I4/mmm", "property": "electric field gradients and quadrupole couplings", "method": {"name": "r²SCAN", "program": "dft", "known_error": "In our tests on 74 crystals, 83 quadrupole couplings of various elements lay typically 10% from the measured ones, and within 25% four times in five, though small ones can be far off."}, "notes": ["The gradients are for atoms at rest. Vzz is the tensor's principal value of largest size. A coupling is the size of eQVzz/h, for the isotope's tabulated quadrupole moment Q (Stone, IAEA, INDC(NDS)-0833, 2021).", "Spin–orbit coupling is left out, which can move the gradients at and beside Ta and Sn. In our tests it moved some heavy elements' by next to nothing, and Bi's in Bi₂Se₃ by over half."], "caution": "Some of these results are doubtful; see the notes after them.", "values": {"sites": {"Ti": {"Vzz_1e21_V_per_m2": -4.02, "asymmetry": 0.0, "Vzz_axis": "along c (towards a neighbouring Sn)", "isotope": "49Ti", "quadrupole_coupling_size_MHz": 24.0, "highest_NQR_line_MHz": 5.15}, "Ta": {"Vzz_1e21_V_per_m2": -16.3, "asymmetry": 0.34, "isotope": "181Ta", "quadrupole_coupling_size_MHz": 1249, "highest_NQR_line_MHz": 264}, "Sn": {"Vzz_1e21_V_per_m2": -4.84, "asymmetry": 0.0}}}, "structure": {"cell": {"a": 3.986, "c": 14.712}, "sites": [["Ti", "4e", 0, 0, 0.1612], ["Ta", "4c", 0, 0.5, 0], ["Sn", "4e", 0, 0, 0.3522]], "relaxed_in": "r²SCAN", "starting_structure": "a calculated one from the Alexandria database"}, "ground_state": {"method": "r²SCAN", "program": "dft", "energy_above_hull_meV_per_atom": 44, "magnetic_order": "none"}, "notes_on_the_results": {"notes": ["At Ta and Sn, a coarser mesh of k-points may change the gradient by up to a quarter, or by 0.04 × 10²¹ V/m² where it is small."]}, "run_times": {"this_property": ["r²SCAN single point with electric field gradients (6 atoms, 3,456 k-points): 7 s on 16 vCPUs (AMD EPYC).", "r²SCAN single point with electric field gradients (6 atoms, 1,728 k-points): 21 s on 4 vCPUs (AMD EPYC).", "Together these used 3.3 vCPU-minutes."]}}